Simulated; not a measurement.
{"formula": "NaCa2IO6", "space_group": "P2_1/c", "property": "point defect", "of": {"defect": "interstitial Na"}, "method": {"name": "HSE06 supercell at one k-point, with the atoms held where r²SCAN left them after a search in PBEsol, and corrected for its size", "program": "VASP 6.6.1, with our DFT code for the band gap and the permittivities, and pydefect 0.10.1 for the correction"}, "notes": ["Charges from +1 to −1 were calculated, in a supercell of 80 atoms whose images lie 11.0 Å apart. There, at one mean-value k-point, away from Γ, VASP relaxed seven defect structures with PBEsol, and then, with r²SCAN, the best at each charge that the defect held. A relaxation stops, often at its first step in the second functional, once it is predicted to gain under 4 meV more in the first or 8 meV in the second, and that gain is counted. One that runs out of steps may have up to 50 meV left. The size correction (after Kumagai and Oba) uses a static permittivity of 8.8 to 12.4 by axis.", "Only its likeliest places were calculated, so a lower one may have been missed. Only the nearest neighbours are listed, so longer bonds may be left out.", "The remaining notes are on the crystal's structure and ground state.", "The gap in r²SCAN is typically 20 to 30% too narrow, by our tests."], "caution": "Some of these results are doubtful; see the notes after them.", "structure": {"cell": {"a": 5.517, "b": 5.797, "c": 9.566, "beta": 124.07}, "sites": [["Na", "2a", 0, 0, 0], ["Ca", "4e", 0.2246, 0.0593, 0.7436], ["I", "2d", 0.5, 0, 0.5], ["O", "4e", 0.1769, 0.1749, 0.4543], ["O", "4e", 0.2636, 0.7333, 0.4276], ["O", "4e", 0.3933, 0.0565, 0.2789]], "relaxed_in": "r²SCAN", "starting_structure": "a calculated one from the Materials Project"}, "values": {"host_band_gap_eV": 4.89, "stable_charges": [1], "further_charges_may_be_stable": true, "transition_levels": []}, "ground_state": {"method": "r²SCAN", "program": "our DFT code", "energy_above_hull_meV_per_atom": 0, "magnetic_order": "none"}, "notes_on_the_results": {"notes": ["VASP then ran HSE06 on two of the defect's structures and on the perfect cell, with the atoms held. Those are the states that were stable in r²SCAN or might become so, and the hybrid hasn't tested any other charge. The valence-band top is the perfect cell's highest level, moved by r²SCAN's step from its k-point to the true top, and the gap of 4.9 eV is HSE06's by our DFT code. These values leave out spin–orbit coupling, which hardly changes the ground state's gap.", "The study in r²SCAN has these doubts. A charge more negative than 0 would be unusual for this defect, and isn't counted. Whether a charge more negative than +1 is stable isn't known, since that turns on an energy that this method can't give. The hybrid ran only on its structures, so a level beside a charge of −1 isn't settled here either.", "As the Fermi level rises through the gap, the defect's charge seems to go from +1 to −1. (+1/−1) isn't settled: at a charge of 0, the search for a trapped electron found only one that has at most a quarter of its orbital on any one atom, and whose depth this method can't give. Such a carrier can still be a small polaron that one atom shares with its neighbours. By r²SCAN or r²SCAN+rVV10, with the self-interaction taken out, most that we examined had over two thirds of their orbital on seven atoms. Whatever that state's energy, the charges +1 and −1 cross 4.22 eV above the valence-band top and 0.67 eV below the conduction-band bottom, so the donor level is at least that deep. The charge of −1 may not be stable at all, since the state at a charge of 0 may lie lower.", "Counting from the valence-band top, the study from r²SCAN's energies, in the same gap, has (+1/−1) unsettled at 4.07 eV. Not all of that study's levels are settled.", "At a charge of +1, it has 4 O at 2.08 to 2.38 Å, and one Na atom has moved 1.2 Å away from it. At a charge of −1, it has 5 O at 2.08 to 2.43 Å and 1 Na at 2.46 Å, and one Na atom has moved 0.9 Å away from it.", "At a charge of −1 the defect has more electrons than its kind usually holds. The extra electrons may be trapped on the host's atoms beside it, and no run shows whether they would be lower if trapped far away.", "HSE06 often makes so wide a gap too narrow, by a few tenths of an eV or, in the widest, by over 2 eV, so levels may lie further from one edge or both than is given, and one just inside the true gap may be missed."], "on_the_method": {"known_error": "This sort of defect wasn't checked systematically, but donors' levels deeper than 0.1 eV were 0.3 eV from measured ones on average, and anion vacancies' 0.5 eV."}}, "run_times": {"this_property": ["Our DFT code, r²SCAN single point (20 atoms, 36 k-points): 14 s on 4 vCPUs (Intel Xeon).", "Our DFT code, HSE06 single point with band energies (20 atoms, 24 k-points, bands at 3 k-points): 67 s on 16 vCPUs (Intel Xeon).", "Our DFT code, r²SCAN single point with band energies (20 atoms, 72 k-points, bands at 4 k-points): 19 s on 4 vCPUs (Intel Xeon).", "Our DFT code, r²SCAN DFPT Γ-point phonons, permittivity and Born charges with their ground state (20 atoms, 36 k-points, further k-points of its own for the field's response): 41 s on 16 vCPUs (AMD EPYC).", "pydefect, finite-size charge corrections, 15 runs: 2 to 3 s each on 4 vCPUs (AMD EPYC), summing to 39 s.", "Its runs, timed or not, include those on the perfect crystal, and the semilocal search for the defect's structures."]}}